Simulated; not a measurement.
{"formula": "NbPd8", "space_group": "I4/mmm", "property": "optical response and colour of a metal", "method": {"name": "r²SCAN", "program": "dft", "known_error": "In our tests on 21 metals, its reflectance near 633 nm missed the measured one by 4 percentage points in the median, but by 19 to 28 in copper, TiN and AuAl₂, and in an earlier test by 38 in VN."}, "notes": ["The spectrum is that of independent particles, without local fields or spin–orbit coupling. The free electrons' damping isn't calculated, but taken as 0.1 eV. The transitions between bands are smeared by 0.1 eV, and their lifetimes, which would smooth peaks and dips, are left out.", "A reflectance is a flat surface's at normal incidence, and the colour is that of its mirror reflection in daylight. They and ε are means over polarisations. The film is free-standing and has that mean ε, and the sunlight is AM1.5G. The sphere is far smaller than the wavelength, and a value for a range is a mean over photon energy. The dip is the lowest clear local minimum from 390 to 750 nm, and its place is only rough.", "The lowest plasmon is taken as the first energy at which ε₁ rises through zero with an ε₂ under 2, or under 5 if that zero is sharp. The strongest peak of energy loss can lie far higher. Over 8 eV ε₁ often grazes zero, so the plasmon can be many eV wide, and another zero could have counted. Its energy hasn't been tested against measurement."], "structure": {"cell": {"a": 8.295, "c": 3.938}, "sites": [["Nb", "2a", 0, 0, 0], ["Pd", "8h", 0.3362, 0.3362, 0], ["Pd", "8i", 0.3294, 0, 0]], "relaxed_in": "r²SCAN", "starting_structure": "a calculated one from the Open Quantum Materials Database"}, "values": {"unscreened_plasma_energy_of_free_electrons_eV": 4.81, "least_unscreened_plasma_energy_over_polarisations_eV": 4.44, "polarisation_of_plasmon_and_onset": "across c", "lowest_plasmon_eV": 8.46, "interband_onset_eV": null, "reflectance_percent": {"450 nm": 66, "550 nm": 64, "633 nm": 63, "650 nm": 64}, "permittivity_at_633_nm": {"ε1": -4.8, "ε2": 32}, "dip_in_reflectance": {"wavelength_nm": 600, "reflectance_percent": 62}, "interband_ε2": {"0.5 eV": 74, "0.75 eV": 46, "1 eV": 39, "1.25 eV": 41, "1.5 eV": 39, "2 eV": 31, "3 eV": 20, "5 eV": 5.4}, "plasmonic_quality_−ε1/ε2_at_633_nm": 0.15, "colour_CIELAB": {"L*": 84, "a*": 0, "b*": -2, "C*": 2}, "sunlight_absorbed_by_an_opaque_piece_percent": 34, "daylight_through_a_10_nm_film_percent": 13, "width_of_hyperbolic_range_eV": 0.0, "absorption_of_a_small_sphere_in_water_um2_per_um3": {"400 to 700 nm": 9.6, "700 to 1350 nm": 3.6}, "mean_interband_ε2_from_800_to_2500_nm": 45}, "ground_state": {"method": "r²SCAN", "program": "dft", "energy_above_hull_meV_per_atom": 0, "magnetic_order": "none"}, "notes_on_the_results": {"notes": ["The free electrons' plasma energy is 4.81 eV (5.0 across c and 4.4 along c). The plasmon is given for light polarised across c, where the crystal conducts best. That polarisation's ε₁ first rises through zero at 1.14 eV, but with an ε₂ of 36 that is too damped to count as a plasmon. The lowest zero that is sharp, or has little loss, is the plasmon at 8.46 eV.", "For light polarised across c, the ε₂ of the transitions between bands is already over 1 at 0.3 eV, the lowest energy that is looked at, so no onset is given. A clear window, in which it stays under 1 just above the plasmon, is looked for only where the plasmon lies under 5 eV.", "At 633 nm, depending on the polarisation, it reflects 65% across c and 60% along c, a contrast of 4 points by the unrounded values.", "The absorption of a small sphere of it in water has no strong, clear peak between 0.5 and 5 eV, but rises to 96 μm² per μm³ by 5 eV. The sphere's plasmon needs ε₁ near −3.5 and a small ε₂.", "From 1.20 eV to 1.50 eV, ε₁ is negative for one polarisation and positive for another, and that is the widest of several such stretches. But to count as hyperbolic it has to be larger in size than ε₂ in both, and no such range is 0.05 eV wide. Within that stretch it comes nearest at 1.35 eV, where ε is 3.9 + 40i across c and −4.6 + 48i along c."]}, "run_times": {"this_property": ["r²SCAN single point with independent-particle optics (9 atoms, 648 k-points, 87 empty bands): 22 min on 4 vCPUs (AMD EPYC)."]}}